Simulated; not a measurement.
{"formula": "Ca2Ag6In", "space_group": "P-3m1", "property": "orbital make-up of the electronic states", "method": {"name": "r²SCAN, with Löwdin's projections of the states", "program": "our DFT code", "known_error": "In our tests on 61 crystals, our DFT code and VASP agreed within 0.05 eV on a centre and 1 point on a share nine times in ten, but another choice of orbitals often changes a share by 10 to 60% of itself, and typically moves a centre by 0.1 eV, or by 0.3 for an early metal's d and 0.7 for a metal's p."}, "notes": ["Our DFT code projects the states on free atoms' orbitals, made orthogonal by Löwdin's method, and our own script averages over energy, so counts and shares are approximate.", "A shell's centre is the mean energy of the middle 80% of its filled states, over all its element's atoms, and its marks are the means around their 10% and 90% points. Its count includes its share of the bonds, so a formally empty shell has one too.", "Energies are from the Fermi level, and states are counted down to −12 eV, or −17 for In 5s and In 5p. A shell may have gaps between its marks, so its centre is a mean and needn't be a level. Weight in a distant band can pull a mark far out, and the centre too.", "Densities of states are of both spins, and are converged to about 5%, except beside narrow peaks and in dips. Those at the Fermi level are averaged over about 0.1 eV, so beside a steep edge they take in its tail.", "The empty d shell of Ca is projected on for the shares, and not for the counts.", "The d shell of Ca is wide enough to take in part of the neighbours' states, so its weight at the Fermi level can be too high.", "These states are calculated without spin–orbit coupling, which would split In 5p."], "caution": "Some of these results are doubtful; see the notes after them.", "values": {"filled_shells": {"Ag 4d": {"electrons_per_atom": 9.9, "centre_eV": -5.03, "lower_mark_eV": -6.0, "upper_mark_eV": -3.9}, "In 5s": {"electrons_per_atom": 1.5, "centre_eV": -5.89, "lower_mark_eV": -7.6, "upper_mark_eV": -1.6}, "In 5p": {"electrons_per_atom": 3.2, "centre_eV": -2.35, "lower_mark_eV": -5.4, "upper_mark_eV": -0.5}}, "states_at_the_fermi_level_per_eV_per_atom": 0.4, "mean_states_per_eV_per_atom_in_ranges_from_the_fermi_level": {"−1.5 to 0 eV": 0.34, "−0.3 to 0 eV": 0.34, "0 to 0.3 eV": 0.49, "0 to 1.5 eV": 0.44}, "shares_at_the_fermi_level_percent": {"Ca 3d": 27, "In 5p": 14, "Ag 4d": 7, "In 5s": 2, "the rest": 49}, "states_at_the_fermi_level_per_eV_per_atom_of_its_element": {"Ca 3d": 0.49, "Ag 4d": 0.042, "In 5s": 0.086, "In 5p": 0.5}}, "structure": {"cell": {"a": 5.939, "c": 6.388}, "sites": [["Ca", "2d", "1/3", "2/3", 0.1453], ["Ag", "6i", 0.1769, 0.8231, 0.6668], ["In", "1a", 0, 0, 0]], "relaxed_in": "r²SCAN", "starting_structure": "a calculated one from the Alexandria database"}, "ground_state": {"method": "r²SCAN", "program": "our DFT code", "energy_above_hull_meV_per_atom": 30, "magnetic_order": "none"}, "notes_on_the_results": {"notes": ["Within 1.5 eV of the Fermi level the density of states, per eV and atom and averaged over about 0.1 eV, is highest (0.64) at +1.45 eV. Within 1.5 eV of the Fermi level it is lowest (0.11) at −0.40 eV.", "The rest of the states lies in shells that aren't named, such as most elements' outer s, or in no orbital, as between the atoms. At the Fermi level it is so large that the named shells are a poor description. Most metals' empty p shells aren't projected on, so their neighbours' counts and shares take in part of that weight."]}, "run_times": {"this_property": ["Our DFT code, r²SCAN single point with density of states, 2 runs (9 atoms, 294 k-points, 1,859-point k-mesh for the density of states): 18 to 19 s each on 16 vCPUs (AMD EPYC).", "Of these, the runs added for the analysis of the shells (methods run: r²SCAN) used 4.8 vCPU-minutes.", "Of these, the runs added for the analysis of the Fermi level (methods run: r²SCAN) used 5.1 vCPU-minutes.", "A calculation may also rest on runs that weren't added for it."]}}